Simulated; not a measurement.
{"formula": "Cs2Pt3USe6", "space_group": "Fmmm", "property": "dielectric response", "method": {"name": "r²SCAN+rVV10 finite displacements for the vibrations and the Born charges, by forces and Berry phases, and PBEsol+U (U = 4 eV on uranium) perturbation theory for the electronic permittivity, at 0 K, in its magnetic order", "program": "dft", "known_error": "In our tests on magnetic insulators, nearly all with a U, PBEsol's electronic permittivity on its own structures was typically 17% above the measured one (17 crystals, whose mean errors ran from 5 to 40%), and in CrN, where it stood in as it does here, both permittivities were about 35% above those of one measured film."}, "notes": ["The indices and the reflectance, at normal incidence, hold well below the gap and above the vibrations, and the polarisability is by Clausius and Mossotti's relation. A single permittivity is a mean over directions, and the single index and the reflectance follow from the mean electronic permittivity. The principal indices are listed lowest first, and the birefringence is their spread.", "Tensors have x along a and y in the plane of a and b, and a Born tensor is that of the atom at its site's listed position, with a row for each direction of the field. An element's sites are numbered in the structure's order.", "The listed frequencies are harmonic, at Γ and transverse, with each degenerate set given once. Stability away from Γ wasn't calculated.", "The values leave out spin–orbit coupling.", "The remaining notes are on the crystal's structure and ground state.", "A partly filled 5f shell has several states in r²SCAN, and a calculation can end in one that is up to 0.1 eV per atom above the lowest, with another gap and another ranking of the magnetic orders.", "The ground state's moments on uranium are the spins alone, without the orbital moments that spin–orbit coupling brings. The real moments on uranium, and their order, may be quite different, or they may vanish.", "r²SCAN puts the filled 5f levels of uranium too high and the empty ones too low, so the real gap may be much wider than r²SCAN's.", "r²SCAN+rVV10 can choose the wrong magnetic order, or give one to a crystal that really has none."], "caution": "Some of these results are doubtful; see the notes after them.", "structure": {"cell": {"a": 10.106, "b": 15.452, "c": 17.65}, "sites": [["Cs", "8f", 0.25, 0.25, 0.25], ["Cs", "8h", 0, 0.1857, 0], ["Pt", "8g", 0.3333, 0, 0], ["Pt", "16n", 0.1669, 0, 0.1618], ["U", "8i", 0, 0, 0.3324], ["Se", "16m", 0, 0.1086, 0.1994], ["Se", "32p", 0.191, 0.1105, 0.4004]], "relaxed_in": "r²SCAN+rVV10", "starting_structure": "a measured one from the Crystallography Open Database"}, "values": {"static_permittivity": 13.1, "electronic_permittivity": 7.61, "ionic_permittivity": 5.44, "refractive_index": 2.76, "principal_refractive_indices": [2.269, 2.958, 2.99], "birefringence": 0.721, "reflectance_below_the_gap": 0.219, "electronic_polarisability_Å3_per_formula_unit": 56.6, "static_permittivity_tensor": [[14.2, 0, 0], [0, 11.6, 0], [0, 0, 13.4]], "electronic_permittivity_tensor": [[8.94, 0, 0], [0, 5.15, 0], [0, 0, 8.75]], "born_charges_e": [{"site": "Cs1", "mean": 1.51, "tensor": [[1.16, 0, 0], [0, 2.2, 0], [0, 0, 1.17]]}, {"site": "Cs2", "mean": 1.55, "tensor": [[1.55, 0, 0], [0, 1.61, 0], [0, 0, 1.48]]}, {"site": "Pt1", "mean": -0.19, "tensor": [[-0.4, 0, 0], [0, 0.19, 0], [0, 0, -0.36]]}, {"site": "Pt2", "mean": -0.27, "tensor": [[-0.34, 0, -0.19], [0, 0.08, 0], [-0.21, 0, -0.55]]}, {"site": "U", "mean": 4.6, "tensor": [[6.64, 0, 0], [0, 0.81, 0], [0, 0, 6.34]]}, {"site": "Se1", "mean": -1.2, "tensor": [[-1.14, 0, 0], [0, -0.84, -0.08], [0, 0.01, -1.61]]}, {"site": "Se2", "mean": -1.13, "tensor": [[-1.5, -0.26, -0.2], [0.05, -0.82, 0.09], [-0.27, -0.01, -1.08]]}], "infrared_active_frequencies_cm-1": [24, 49, 54, 61, 61, 64, 73, 73, 78, 84, 86, 94, 96, 100, 143, 158, 168, 173, 175, 192, 195, 204, 207, 216, 216, 220, 226, 238], "permittivity_that_each_adds": [1.78, 0.64, 0.79, 0.01, 0.01, 0.04, 0.07, 0.05, 0.7, 0.38, 0.22, 0.01, 0.0, 0.02, 0.0, 0.0, 0.25, 0.28, 0.04, 0.0, 0.02, 0.05, 0.05, 0.0, 0.01, 0.0, 0.0, 0.04], "other_optical_frequencies_cm-1": [28, 35, 37, 40, 41, 42, 54, 54, 57, 66, 67, 71, 73, 76, 78, 84, 96, 97, 104, 137, 139, 146, 149, 161, 168, 174, 175, 182, 182, 198, 200, 201, 203, 207, 208, 213, 222, 224, 224, 227, 228], "highest_polar_longitudinal_frequency_cm-1": 240}, "ground_state": {"method": "r²SCAN+rVV10", "program": "dft", "energy_above_hull_meV_per_atom": 0, "magnetic_order": "ferromagnetic", "kind_of_order_is_decided_in_this_method": false}, "notes_on_the_results": {"notes": ["Perturbation theory here doesn't take r²SCAN with spin, so the electronic permittivity is PBEsol+U's, on the same structure. HSE06 gave no electronic permittivity. One of its runs stopped before its end. So PBEsol stood in for HSE06, with a U of 4 eV on uranium. In our tests PBEsol+U's value was 8 to 34% above HSE06's in seven magnets, and 81% in one with a narrow gap, so it doesn't compare well with another crystal's in HSE06.", "Of the 5.44 that the ions add to the mean permittivity, 1.78 comes from the vibration at 24 cm⁻¹ (kinetic energy 91% Cs), 0.79 from that at 54 cm⁻¹ (63% Cs, 14% Se, 14% U and 10% Pt) and 0.70 from that at 78 cm⁻¹ (41% Cs, 24% Pt, 21% U and 15% Se). The polar vibrations' mean frequency, weighted by what each adds and taken over inverse squares, is 37 cm⁻¹.", "The lowest optical vibration's kinetic energy is 91% Cs, and the highest one's 64% Se and 30% Pt.", "With so narrow a gap the electronic permittivity can be far off.", "The structure's symmetry forbids piezoelectricity.", "For comparison, the crystal was relaxed again and calculated wholly in PBEsol, with a U of 4 eV on uranium, without dispersion forces. Its volume there is 1.1% larger. Its gap on the k-mesh is then 1.07 eV. That gives a mean electronic permittivity of 7.41 and a static one of 16.2, with the lowest vibration at 14 cm⁻¹. That relaxation, and any run in PBEsol with phonons or Berry phases, count in this record's times, but not in its values.", "The remaining notes are on the crystal's structure and ground state.", "The magnetic order is undecided, since the lowest states are too close to rank with confidence.", "The gap depends on the order: in r²SCAN+rVV10 and on the same k-points, another state, with opposed spins and no net moment, has a gap that is 0.18 eV wider.", "The ground state's band edges weren't searched for again with spin–orbit coupling, so its gap with that may be too wide."]}, "run_times": {"this_property": ["r²SCAN+rVV10 finite-difference Γ-point phonons with their ground state (24 atoms, 4×4×4 k-mesh, spin-polarised): 2.7 h on 16 vCPUs (Intel Xeon).", "r²SCAN+rVV10 single point with Berry-phase polarisation, 26 runs (24 atoms, 4×4×4 k-mesh, spin-polarised): 8.2 to 34 min each on 16 vCPUs (Intel Xeon), summing to 7.1 h.", "HSE06 single point (24 atoms, 16 k-points, spin-polarised): 32 min on 16 vCPUs (Intel Xeon).", "HSE06 DFPT permittivity and Born charges with their ground state, unfinished (24 atoms, 16 k-points, spin-polarised): 10 h on 32 vCPUs (Intel Xeon).", "PBEsol+U single point, 6 runs (24 atoms, spin-polarised): from 38 s (2×2×2 k-mesh, light settings) to 3.1 min (16 k-points) on 4 vCPUs (Intel Xeon), summing to 8.7 min.", "PBEsol+U single point, 2 runs (24 atoms, 4×4×4 k-mesh, spin-polarised): 60 s to 1.9 min each on 16 vCPUs (Intel Xeon).", "PBEsol+U search for the lowest filling of the orbitals, 3 runs (24 atoms, 4 k-points, spin-polarised, light settings): 39 s to 3.9 min each on 4 vCPUs (Intel Xeon), summing to 5.4 min.", "PBEsol+U single point with band energies, 9 runs (24 atoms, 4×4×4 k-mesh, spin-polarised): from 74 s (bands at 15 k-points) to 3.0 min (bands at 41 k-points) on 16 vCPUs (Intel Xeon), summing to 20 min.", "PBEsol+U DFPT permittivity and Born charges with their ground state (24 atoms, 32 k-points, 160-point k-mesh for the field's response in a reduced basis, spin-polarised): 23 min on 32 vCPUs (Intel Xeon).", "PBEsol+U relaxation (24 atoms, 16 k-points, spin-polarised, 9 steps): 2.5 min on 16 vCPUs (Intel Xeon).", "PBEsol+U DFPT Γ-point phonons, permittivity and Born charges with their ground state (24 atoms, 32 k-points, spin-polarised): 3.0 h on 32 vCPUs (Intel Xeon).", "PBEsol+U DFPT Γ-point phonons with their ground state (24 atoms, 189 k-points, spin-polarised): 4.8 h on 32 vCPUs (Intel Xeon).", "Together these used 755 vCPU-hours."]}}